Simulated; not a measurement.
{"formula": "Rh2ZrGe", "space_group": "Cmcm", "property": "Bader charges", "method": {"name": "r²SCAN, with Bader's analysis of the density", "program": "our DFT code", "known_error": "In our tests on over 100 crystals, our DFT code's and VASP's mean charges of an element differed by 0.01 e in the median, and by about 0.3 e at most, in perchlorates, where our DFT code's match a calculation with all the electrons."}, "notes": ["A Bader charge is not an oxidation state: in a salt it's usually smaller, and in an alloy it also counts how the atoms share the space.", "Our own script averages the atoms' charges, and gives any maximum of the density on a bond between two like atoms of a non-metal or metalloid to those atoms.", "Electrons between the atoms, as in an electride, count as an atom's unless the density has a maximum there."], "values": {"mean_charges_e": {"Rh": -0.87, "Zr": 1.73, "Ge": 0.0}, "mean_basin_volumes_Å3": {"Rh": 18.4, "Zr": 13.2, "Ge": 14.1}}, "structure": {"cell": {"a": 3.455, "b": 10.387, "c": 7.14}, "sites": [["Rh", "8f", 0, 0.132, 0.0499], ["Zr", "4c", 0, 0.4621, 0.25], ["Ge", "4c", 0, 0.7399, 0.25]], "relaxed_in": "r²SCAN", "starting_structure": "a calculated one from the Open Quantum Materials Database"}, "ground_state": {"method": "r²SCAN", "program": "our DFT code", "energy_above_hull_meV_per_atom": 65, "magnetic_order": "none"}, "run_times": {"this_property": ["Our DFT code, r²SCAN single point with Bader charges (8 atoms, 750 k-points): 37 s on 4 vCPUs (AMD EPYC)."]}}